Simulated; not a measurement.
{"material": "amorphous Sb₃₁Te₆₉", "family": "infrared chalcogenide glasses", "design": {"base": "Te", "second": "Sb", "second_percent": 31, "third": null, "third_percent": 0, "fourth": null, "fourth_percent": 0}, "nominal_atomic_percent": {"Sb": 31.0, "Te": 69.0}, "method": "One cell of this glass, which learned potentials quenched from the melt and DFT then relaxed. One cell's values scatter about the glass's. The melts were cooled under a load, which was chosen to bring six trial glasses near their measured densities. So fast a quench leaves more disorder than a real glass has, and the composition may really crystallise or unmix. The cells were relaxed in r²SCAN+rVV10 at one k-point, without spin, first by VASP and then more tightly by our DFT code, which moved this cell's atoms by up to 0.07 Å. The density, the neighbours, the spectrum and HSE06's levels are our DFT code's, of the cells as it left them. The moduli, the formation energy and any dielectric constant are VASP's, of the cells as VASP had left them. A cell counts as relaxed if no force is over 0.15 eV/Å. A learned potential proposes how the ions follow a strain or a field, and directions in which it slides are pinned. That can leave one cell's modulus a fifth too high. The moduli are Voigt's averages, an upper bound. Neighbours are counted within 0.4 Å of the sum of their covalent radii but not across four-membered rings, and their means are over the atoms. The mean bond length averages each kind of bond's median. The formation energy is from the elements' crystals and molecules, whose runs had their own cutoff and k-meshes, with no correction. The electrons' responses are plain r²SCAN's. The spectrum is our DFT code's, of independent electrons on a 2×2×2 mesh, with the empty bands raised by HSE06's shift. Tauc's line is fitted where α is 100,000 to 400,000 per cm. The index is at 1550 nm, from that spectrum alone. The index leaves out the defects' absorption, below the Tauc gap or under 0.25 eV in r²SCAN. From that cut up to the foot of the range of Tauc's fit, or to 0.2 eV above the cut if that is higher, ε₂ is capped by a curve of Tauc's form, (1 − cut/E)², which is scaled to meet the spectrum there, so that ε₂ falls to zero with no step. That shape is a choice. The cut, and the share of ε₂ that the cap keeps, are the whole glass's. A nearly gapless cell's index can be a fifth from the others'. In plain r²SCAN this cell's gap is 0.25 eV at Γ, but 0.01 eV on the spectrum's mesh, so a gap at Γ overstates its band gap.", "check_against_measurements": {"summary": "Against measurements on chalcogenide films and glasses, this method's mean error, and its root-mean-square error in a change, were: density 3% low and 4% (32 cases, and 1 with no value); Young's modulus 14% low and 20% (32 cases); index 7% high and 11% (18 cases); dielectric constant κ 4% high and 24% (8 cases, and 2 with no value); Tauc gap 22% low and 29% (27 cases). Over amorphous materials of all sorts, they were 1% high and 2% for 50 bond lengths, and 1% high and 13% for 53 coordination numbers. Between like materials the Tauc gap did no better than predicting no change. There were too few cases to judge dielectric constant κ. No formation energy or thermal conductivity was compared. The check didn't have the cap on the spectrum, or our DFT code's relaxation, spectra and levels, so the errors with those are untested.", "properties": {"density": {"bar": "met", "least_change_taken_as_resolved": "10%"}, "Young's modulus": {"bar": "missed, with an error in a change of 20%, against a bar of 13% and 44% for predicting no change", "least_change_taken_as_resolved": "22%"}, "refractive index": {"bar": "missed, with an error in a change of 11%, against a bar of 3.5% and 22% for predicting no change", "least_change_taken_as_resolved": "13%"}, "mean bond length": {"bar": "missed, with an error in a change of 2.7% among films, against a bar of 2% and 22% for predicting no change", "least_change_taken_as_resolved": "4%"}, "mean coordination number": {"bar": "missed, with an error in a change of 13% (15% among films), against a bar of 10% and 69% for predicting no change", "least_change_taken_as_resolved": "17%"}}, "failed": {"Tauc gap, between like materials": "an error in a change of 29%, against a bar of 9% and 24% for predicting no change"}}, "atoms_in_the_cell": {"Sb": 30, "Te": 67}, "density_g_per_cm3": 5.802, "youngs_modulus_gpa": null, "mean_coordination": 2.701, "mean_bond_length_angstrom": 2.891, "formation_energy_ev_per_atom": 0.022, "refractive_index": 4.914, "tauc_gap_ev": 0.639, "bulk_modulus_gpa": null, "shear_modulus_gpa": null, "hse06_gap_between_levels_at_gamma_ev": 0.377, "failures": ["It gave no response to a field. As VASP had left it, its gap in r²SCAN is under 0.25 eV, which is too narrow for a finite field."], "structure_from_the_learned_potential": {"cubic_cell_side_angstrom": 14.944, "positions_angstrom": {"Sb": [[2.148, 14.452, 3.438], [11.456, 4.664, 4.503], [1.13, 7.294, 12.968], [7.766, 4.805, 2.542], [4.378, 5.765, 0.412], [9.277, 10.481, 1.837], [1.887, 11.117, 8.93], [13.369, 12.016, 9.117], [11.777, 13.316, 1.798], [11.461, 14.909, 6.032], [5.482, 10.488, 7.45], [8.076, 6.523, 13.75], [13.736, 3.789, 13.22], [11.407, 3.35, 8.452], [0.569, 13.247, 12.591], [8.015, 3.406, 6.317], [7.714, 12.994, 14.172], [4.29, 3.857, 4.733], [1.213, 4.498, 10.416], [12.636, 0.94, 10.397], [4.87, 7.716, 11.522], [11.624, 9.327, 5.836], [13.157, 10.021, 0.06], [4.596, 13.732, 11.144], [4.874, 8.984, 3.984], [14.613, 11.641, 3.883], [7.07, 2.472, 14.039], [4.544, 14.393, 7.924], [9.443, 8.8, 10.846], [1.89, 3.53, 2.051]], "Te": [[3.69, 4.621, 7.48], [5.486, 5.053, 12.784], [0.133, 1.644, 11.595], [14.626, 7.664, 0.99], [3.499, 8.451, 14.079], [8.644, 8.762, 4.352], [2.205, 7.193, 10.167], [10.003, 5.414, 6.879], [10.586, 8.115, 14.106], [1.619, 2.048, 4.515], [13.457, 14.433, 3.87], [12.305, 6.005, 14.943], [3.297, 12.194, 6.49], [7.412, 13.059, 10.99], [1.022, 3.856, 7.59], [13.631, 5.64, 10.976], [8.496, 1.915, 11.428], [6.591, 11.125, 0.999], [3.846, 12.1, 13.31], [6.22, 6.85, 8.792], [0.821, 10.469, 11.853], [6.638, 11.038, 4.84], [13.76, 14.414, 7.665], [7.073, 13.093, 8.149], [6.502, 5.683, 5.153], [1.653, 4.562, 13.734], [13.856, 1.691, 0.696], [12.704, 13.328, 11.763], [9.336, 12.968, 3.256], [1.547, 13.802, 9.781], [6.638, 7.284, 1.303], [10.56, 11.846, 9.035], [8.029, 0.344, 0.925], [14.899, 12.193, 0.45], [13.15, 9.632, 12.111], [2.535, 5.835, 3.588], [5.637, 0.945, 5.717], [8.133, 8.78, 8.289], [9.285, 4.039, 0.015], [10.924, 0.955, 0.917], [4.31, 10.569, 10.318], [6.253, 1.841, 9.172], [9.624, 1.175, 8.175], [7.711, 4.514, 9.957], [10.269, 11.87, 14.228], [4.126, 1.201, 12.639], [13.408, 6.9, 5.022], [13.744, 6.391, 7.769], [7.246, 9.237, 12.6], [13.023, 2.603, 6.294], [9.241, 2.439, 3.99], [5.167, 3.113, 1.656], [11.147, 2.271, 12.481], [12.122, 8.532, 8.694], [4.444, 14.036, 0.319], [10.257, 12.068, 6.226], [3.496, 8.524, 6.383], [12.291, 10.251, 3.056], [10.074, 6.678, 2.893], [9.804, 6.023, 11.216], [5.019, 14.37, 3.472], [14.194, 10.488, 6.481], [13.92, 4.012, 2.196], [1.91, 0.332, 0.69], [1.152, 9.103, 3.134], [3.752, 2.448, 10.14], [3.223, 10.772, 2.472]]}}, "structure_relaxed_by_dft": {"cubic_cell_side_angstrom": 15.172, "positions_angstrom": {"Sb": [[2.147, 14.6, 3.353], [11.712, 4.659, 4.658], [1.133, 7.318, 13.138], [7.948, 4.948, 2.556], [4.515, 5.901, 0.523], [9.273, 10.864, 1.831], [1.911, 11.525, 8.797], [13.24, 12.066, 9.425], [11.984, 13.689, 2.012], [11.695, 15.097, 6.2], [5.46, 10.72, 7.457], [8.25, 6.723, 14.007], [13.997, 3.942, 13.351], [11.292, 3.34, 8.652], [0.682, 13.248, 12.665], [8.127, 3.561, 6.3], [7.899, 13.416, 14.334], [4.495, 4.062, 5.03], [1.175, 4.448, 10.444], [12.79, 0.959, 10.648], [4.932, 7.776, 11.811], [11.93, 9.557, 5.865], [13.407, 10.194, 0.069], [4.57, 14.002, 11.113], [4.906, 8.898, 4.064], [14.828, 11.715, 3.911], [7.227, 2.51, 14.432], [4.866, 14.881, 7.852], [9.467, 9.004, 10.991], [1.767, 3.514, 2.433]], "Te": [[3.745, 4.989, 7.681], [5.629, 5.225, 13.126], [0.011, 1.654, 11.955], [14.729, 7.801, 1.014], [3.402, 8.562, 14.255], [9.229, 8.561, 4.628], [2.242, 7.135, 10.41], [10.136, 5.512, 6.967], [10.712, 8.388, 14.438], [1.821, 1.856, 4.749], [13.699, 14.601, 4.091], [12.417, 6.256, 14.998], [3.419, 12.609, 6.517], [7.402, 13.336, 11.109], [1.062, 4.233, 7.565], [13.739, 5.387, 10.85], [8.781, 1.849, 11.815], [6.623, 11.64, 0.921], [3.766, 12.271, 13.213], [6.407, 6.687, 9.168], [0.71, 10.541, 11.797], [6.862, 10.774, 4.848], [13.856, 14.502, 7.998], [7.204, 13.312, 8.287], [6.688, 5.915, 5.184], [1.63, 4.597, 13.913], [14.003, 1.897, 0.836], [12.868, 13.535, 11.907], [9.522, 13.252, 3.399], [1.535, 14.105, 9.905], [6.786, 7.505, 1.338], [10.468, 12.037, 9.214], [8.165, 0.37, 1.025], [0.017, 12.297, 0.346], [13.273, 9.807, 12.315], [2.656, 5.838, 3.775], [5.997, 0.718, 5.437], [8.016, 8.811, 8.5], [9.422, 4.167, 0.035], [11.222, 1.128, 1.11], [4.211, 10.74, 10.281], [6.448, 1.996, 9.153], [9.559, 1.214, 8.109], [8.083, 4.373, 10.298], [10.373, 12.072, 14.596], [4.281, 1.181, 12.683], [13.681, 6.877, 4.965], [14.153, 6.688, 7.7], [7.346, 9.379, 12.845], [13.124, 2.54, 6.605], [9.326, 2.595, 3.96], [5.418, 3.34, 1.71], [11.324, 2.204, 12.805], [11.943, 8.354, 8.483], [4.296, 13.94, 0.26], [10.366, 12.098, 6.407], [3.576, 8.687, 6.522], [12.394, 10.514, 2.971], [10.442, 6.715, 2.893], [10.013, 6.243, 11.456], [5.017, 14.251, 3.448], [14.559, 10.711, 6.513], [14.146, 4.209, 2.375], [1.996, 0.355, 0.662], [1.114, 9.139, 3.173], [4.022, 2.68, 10.291], [3.277, 10.73, 2.576]]}}, "structure_as_vasp_had_left_it": {"cubic_cell_side_angstrom": 15.174, "positions_angstrom": {"Sb": [[2.163, 14.584, 3.399], [11.729, 4.649, 4.633], [1.112, 7.33, 13.147], [7.946, 4.949, 2.554], [4.501, 5.881, 0.527], [9.295, 10.848, 1.87], [1.911, 11.476, 8.807], [13.238, 12.059, 9.42], [11.985, 13.68, 1.998], [11.682, 15.108, 6.194], [5.494, 10.717, 7.479], [8.238, 6.717, 14.001], [13.977, 3.951, 13.347], [11.341, 3.352, 8.647], [0.655, 13.26, 12.663], [8.148, 3.58, 6.311], [7.92, 13.393, 14.347], [4.504, 4.063, 5.039], [1.173, 4.453, 10.456], [12.772, 0.958, 10.617], [4.918, 7.783, 11.81], [11.927, 9.566, 5.872], [13.378, 10.196, 0.069], [4.56, 13.986, 11.123], [4.907, 8.933, 4.061], [14.832, 11.758, 3.912], [7.215, 2.505, 14.423], [4.854, 14.87, 7.87], [9.496, 8.985, 10.973], [1.802, 3.495, 2.417]], "Te": [[3.739, 5.026, 7.684], [5.636, 5.212, 13.128], [15.174, 1.666, 11.916], [14.739, 7.813, 1.016], [3.396, 8.554, 14.271], [9.212, 8.58, 4.611], [2.235, 7.153, 10.413], [10.175, 5.525, 6.956], [10.716, 8.379, 14.44], [1.839, 1.867, 4.762], [13.715, 14.622, 4.07], [12.422, 6.238, 15.013], [3.425, 12.589, 6.536], [7.402, 13.339, 11.133], [1.061, 4.232, 7.566], [13.742, 5.427, 10.849], [8.76, 1.849, 11.802], [6.632, 11.628, 0.937], [3.76, 12.253, 13.229], [6.394, 6.692, 9.166], [0.689, 10.54, 11.814], [6.866, 10.812, 4.868], [13.849, 14.507, 7.992], [7.212, 13.32, 8.301], [6.702, 5.927, 5.191], [1.613, 4.595, 13.917], [14.008, 1.907, 0.794], [12.854, 13.541, 11.908], [9.521, 13.262, 3.416], [1.528, 14.074, 9.9], [6.771, 7.501, 1.338], [10.458, 12.021, 9.225], [8.173, 0.362, 1.027], [15.135, 12.336, 0.35], [13.247, 9.795, 12.324], [2.674, 5.84, 3.753], [5.996, 0.728, 5.459], [8.04, 8.79, 8.477], [9.418, 4.156, 0.032], [11.21, 1.114, 1.067], [4.226, 10.727, 10.309], [6.426, 2.008, 9.139], [9.596, 1.217, 8.123], [8.063, 4.371, 10.284], [10.41, 12.06, 14.621], [4.276, 1.17, 12.697], [13.695, 6.891, 4.944], [14.18, 6.675, 7.681], [7.365, 9.376, 12.828], [13.152, 2.542, 6.583], [9.338, 2.594, 3.963], [5.41, 3.323, 1.726], [11.312, 2.234, 12.776], [11.981, 8.37, 8.497], [4.301, 13.935, 0.268], [10.358, 12.124, 6.407], [3.572, 8.702, 6.519], [12.392, 10.529, 2.97], [10.442, 6.716, 2.889], [10.015, 6.216, 11.465], [5.042, 14.261, 3.451], [14.562, 10.73, 6.513], [14.168, 4.2, 2.365], [1.971, 0.32, 0.698], [1.11, 9.15, 3.177], [4.005, 2.67, 10.302], [3.263, 10.763, 2.568]]}}, "notes_on_the_results": {"why_null": "Values of youngs_modulus_gpa, bulk_modulus_gpa and shear_modulus_gpa that aren't known to be sound are left out."}, "run_times": ["melt and quench on a learned NEP in LAMMPS, and an anneal on PET-MAD-S 1.6, 6 runs (97 to 103 atoms): 768 to 1,557 s each on 4 vCPUs (AMD EPYC).", "r²SCAN+rVV10 relaxation in our DFT code, 6 runs (97 to 103 atoms): 64 to 198 s each on 8 vCPUs (AMD EPYC).", "r²SCAN optical spectrum and HSE06 levels in our DFT code, 6 runs (97 to 103 atoms): 133 to 308 s each on 16 vCPUs (AMD EPYC, Intel Xeon)."]}